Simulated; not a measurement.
{"formula": "Sr2Rh2Cu", "space_group": "Immm", "property": "Bader charges", "method": {"name": "r²SCAN, with Bader's analysis of the density", "program": "our DFT code", "known_error": "In our tests on over 100 crystals, our DFT code's and VASP's mean charges of an element differed by 0.01 e in the median, and by about 0.3 e at most, in perchlorates, where our DFT code's match a calculation with all the electrons."}, "notes": ["A Bader charge is not an oxidation state: in a salt it's usually smaller, and in an alloy it also counts how the atoms share the space.", "Our own script averages the atoms' charges, and gives any maximum of the density on a bond between two like atoms of a non-metal or metalloid to those atoms.", "Electrons between the atoms, as in an electride, count as an atom's unless the density has a maximum there.", "The remaining notes are on the crystal's structure and ground state.", "r²SCAN can give a metal moments that are too large, or that the real one lacks, and can choose the wrong order."], "caution": "The crystal's structure or ground state is in some doubt; see the notes after the results.", "structure": {"cell": {"a": 4.464, "b": 5.271, "c": 9.416}, "sites": [["Sr", "4i", 0, 0, 0.306], ["Rh", "4g", 0, 0.2536, 0], ["Cu", "2b", 0, 0.5, 0.5]], "relaxed_in": "r²SCAN", "starting_structure": "a calculated one from the Alexandria database"}, "values": {"mean_charges_e": {"Sr": 1.27, "Rh": -1.08, "Cu": -0.38}, "mean_basin_volumes_Å3": {"Sr": 19.3, "Rh": 26.0, "Cu": 20.1}}, "ground_state": {"method": "r²SCAN", "program": "our DFT code", "energy_above_hull_meV_per_atom": 20, "magnetic_order": "antiferromagnetic"}, "notes_on_the_results": {"notes": ["The remaining notes are on the crystal's structure and ground state.", "The ground state leaves out spin–orbit coupling, which is strong on Rh, and can change or remove the moments, and with them the order and any gap."]}, "run_times": {"this_property": ["Our DFT code, r²SCAN single point with Bader charges (10 atoms, 480 k-points, spin-polarised): 45 s on 16 vCPUs (AMD EPYC)."]}}